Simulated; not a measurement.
{"formula": "Cu2MgSiTe4", "space_group": "I-42m", "property": "point defect", "of": {"defect": "interstitial H"}, "method": {"name": "HSE06 supercell at one k-point, with the atoms held where r²SCAN+rVV10 left them after a search in PBEsol, and corrected for its size", "program": "VASP 6.6.1, with our DFT code for the band gap and the permittivities, and pydefect 0.10.1 for the correction", "known_error": "Hydrogen's levels were 0.09 eV from measured ones on average in eight semiconductors."}, "notes": ["Charges from +1 to −1 were calculated, in a supercell of 48 atoms whose images lie 11.3 Å apart. There, at one mean-value k-point, away from Γ, VASP relaxed eleven defect structures with PBEsol, and then, with r²SCAN+rVV10, the best at each charge that the defect held. A relaxation stops, often at its first step in the second functional, once it is predicted to gain under 4 meV more in the first or 8 meV in the second, and that gain is counted. One that runs out of steps may have up to 50 meV left. The size correction (after Kumagai and Oba) uses a static permittivity of 10.5 to 11.1 by axis.", "Only its likeliest places were calculated, so a lower one may have been missed. Only the nearest neighbours are listed, so longer bonds may be left out.", "The remaining notes are on the crystal's structure and ground state.", "r²SCAN+rVV10 puts Cu's and Ag's filled d levels too high, so such a compound's gap is typically 0.6 to 1.1 eV too narrow, and can close.", "With spin–orbit coupling a gap in r²SCAN+rVV10 is usually too narrow, so it needn't be nearer the real one than the gap without."], "caution": "Some of these results are doubtful; see the notes after them.", "structure": {"cell": {"a": 6.11, "c": 11.741}, "sites": [["Cu", "4d", 0, 0.5, 0.25], ["Mg", "2a", 0, 0, 0], ["Si", "2b", 0, 0, 0.5], ["Te", "8i", 0.232, 0.232, 0.3667]], "relaxed_in": "r²SCAN+rVV10", "starting_structure": "a calculated one, made by putting other elements into a structure from the Materials Project or the Crystallography Open Database and relaxing it with the learned potential PET-OMat"}, "values": {"host_band_gap_eV": 1.56, "stable_charges": [1, -1], "transition_levels": [{"charges": "+1/-1", "above_valence_band_eV": 0.5, "below_conduction_band_eV": 1.06}]}, "ground_state": {"method": "r²SCAN+rVV10", "program": "our DFT code", "energy_above_hull_meV_per_atom": 25, "magnetic_order": "none"}, "notes_on_the_results": {"notes": ["VASP then ran HSE06 on three of the defect's structures and on the perfect cell, with the atoms held. Those are the states that were stable in r²SCAN or might become so, and the hybrid hasn't tested any other charge. The valence-band top is the perfect cell's highest level, moved by r²SCAN's step from its k-point to the true top, and the gap of 1.6 eV is HSE06's by our DFT code. These values leave out spin–orbit coupling, which narrows the ground state's gap by 0.15 eV.", "As the Fermi level rises through the gap, the defect's charge goes from +1 to −1. (+1/−1) lies 0.50 eV above the valence-band top and 1.06 eV below the conduction-band bottom. It takes more than one electron at once (negative U), and there the charge 0 lies 0.43 eV higher by a hydrogen-like estimate.", "Counting from the valence-band top, the study from r²SCAN+rVV10's energies, in the same gap, has (+1/−1) at 0.49 eV.", "At a charge of +1, it has 1 Cu at 1.71 Å and 1 Te at 1.77 Å. At a charge of −1, it has 1 Si at 1.50 Å, and one Si atom has moved 0.8 Å towards it.", "At a charge of +1 at least one starting structure didn't settle, or rearranged the whole cell, and is left out."]}, "run_times": {"this_property": ["Our DFT code, r²SCAN single point, 2 runs (8 atoms): 13 s (75 k-points) and 15 s (200 k-points) on 4 vCPUs (Intel Xeon).", "Our DFT code, r²SCAN single point with band energies, 3 runs (8 atoms): from 6 s (75 k-points, bands at 14 k-points) to 10 s (75 k-points, bands at 49 k-points) on 4 vCPUs, summing to 24 s.", "Our DFT code, HSE06 single point with band energies (8 atoms, 75 k-points, bands at 4 k-points): 74 s on 16 vCPUs (AMD EPYC).", "Our DFT code, r²SCAN DFPT Γ-point phonons, permittivity and Born charges with their ground state (8 atoms, 5×5×5 k-mesh, further k-points of its own for the field's response): 60 s on 16 vCPUs (AMD EPYC).", "pydefect, finite-size charge corrections, 13 runs: 1 to 2 s each on 4 vCPUs (AMD EPYC), summing to 25 s.", "Its runs, timed or not, include those on the perfect crystal, and the semilocal search for the defect's structures."]}}